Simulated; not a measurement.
{"formula": "Rb4Ba2SnP4", "space_group": "Cc", "property": "relaxed structure and formation energy", "method": {"name": "r²SCAN+rVV10", "program": "dft"}, "notes": ["A learned potential took the relaxation's first steps, and DFT finished it. No distortion of lower symmetry was looked for, except any that an order of spins or orbitals brings, so the crystal may be unstable against one.", "The values with spin–orbit coupling rest on a further run, with no atom moved. All the others leave it out.", "The hull is built from a list of measured and predicted phases of these elements, in the same method. Most of those were relaxed by a learned potential and then loosely by DFT, which in a few left the potential's cell as it was.", "A label such as Rb1 counts that element's sites, in the structure's order.", "Our list of phases has no other structure of this formula, so none was compared."], "caution": "Some of these results are doubtful; see the notes after them.", "values": {"formation_energy_eV_per_atom": -0.765, "energy_above_hull_meV_per_atom": 0, "cohesive_energy_eV_per_atom": 3.08, "band_gap_eV": 0.89, "gap_is_direct": true, "least_direct_gap_eV": 0.89, "density_g_per_cm3": 3.78, "volume_Å3_per_atom": 34.27, "magnetic_order": "none", "formation_energy_with_spin_orbit_eV_per_atom": -0.765, "band_gap_with_spin_orbit_eV": 0.89, "least_direct_gap_with_spin_orbit_eV": 0.89, "dimensions_of_bonding": 3, "is_polar": true, "nearest_neighbours_Å": {"Sn–P": 2.53, "Ba–P": 3.21, "Rb–P": 3.3}, "neighbours": {"Rb1 and Rb3": "4 P at 3.30 to 3.55 Å [RbP₄, with angles of 74 to 148°]", "Rb2": "6 P at 3.42 to 3.82 Å, 4 Rb at 3.66 to 3.87 Å and 1 Sn at 3.66 Å [RbP₆ octahedron, uneven bonds, angles 66 to 106°]", "Rb4": "4 P at 3.36 to 3.58 Å [RbP₄, with angles of 75 to 141°]", "Ba1": "5 P at 3.23 to 3.53 Å [distorted BaP₅ square pyramid]", "Ba2": "6 P at 3.21 to 3.70 Å and 1 Sn at 3.60 Å [BaP₆ octahedron, uneven bonds, angles 69 to 102°]", "Sn": "4 P (1 at 2.53, 2 at 2.57 and 1 at 2.58 Å) [SnP₄ tetrahedron]", "P1 and P4": "1 Sn at 2.57 Å, 3 Ba at 3.21 to 3.58 Å and 4 Rb at 3.32 to 3.75 Å", "P2": "1 Sn at 2.58 Å, 3 Ba (1 at 3.30, 1 at 3.38 and 1 at 3.70 Å) and 5 Rb at 3.48 to 3.82 Å", "P3": "1 Sn at 2.53 Å, 2 Ba at 3.29 and 3.45 Å and 5 Rb at 3.30 to 3.65 Å"}, "shortest_distances_of_other_pairs_Å": {"Rb–Ba": 3.83}, "lowest_mixture_of_other_formulas": [{"formula": "Rb5P4", "space_group": "C2/m", "share_of_atoms": 0.491, "formation_energy_eV_per_atom": -0.521, "structure_is_by_analogy": true}, {"formula": "Ba5P4", "space_group": "Cmce", "share_of_atoms": 0.327, "formation_energy_eV_per_atom": -1.291, "structure_is_from": "the Materials Project"}, {"formula": "RbSn", "space_group": "I4_1/acd", "share_of_atoms": 0.182, "formation_energy_eV_per_atom": -0.387, "structure_is_from": "the Materials Project"}], "energy_above_that_mixture_meV_per_atom": -17}, "structure": {"cell": {"a": 10.599, "b": 18.192, "c": 7.834, "beta": 93.37}, "sites": [["Rb", "4a", 0, 0.0703, 0], ["Rb", "4a", 0.0174, 0.2638, 0.8472], ["Rb", "4a", 0.0947, 0.4276, 0.5671], ["Rb", "4a", 0.3001, 0.3531, 0.0405], ["Ba", "4a", 0.0995, 0.2344, 0.3407], ["Ba", "4a", 0.3071, 0.0258, 0.3553], ["Sn", "4a", 0.3024, 0.1654, 0.7347], ["P", "4a", 0.1086, 0.0969, 0.602], ["P", "4a", 0.2924, 0.1565, 0.0627], ["P", "4a", 0.3084, 0.2973, 0.6318], ["P", "4a", 0.5024, 0.0974, 0.6519]], "relaxed_in": "r²SCAN+rVV10", "before_relaxation": {"source": "a guess, made by putting other elements into another crystal's structure, and relaxing or resizing it with learned potentials", "space_group": "Cc", "cell": {"a": 10.693, "b": 18.298, "c": 7.889, "beta": 93.43}, "sites": [["Rb", "4a", 0, 0.0705, 0], ["Rb", "4a", 0.0125, 0.2653, 0.8454], ["Rb", "4a", 0.0934, 0.4285, 0.5695], ["Rb", "4a", 0.2992, 0.3548, 0.04], ["Ba", "4a", 0.0989, 0.2344, 0.3386], ["Ba", "4a", 0.3048, 0.0262, 0.3534], ["Sn", "4a", 0.2996, 0.1658, 0.7353], ["P", "4a", 0.1083, 0.0971, 0.6018], ["P", "4a", 0.2893, 0.1565, 0.0617], ["P", "4a", 0.307, 0.2971, 0.6331], ["P", "4a", 0.4982, 0.0975, 0.6546]]}}, "notes_on_the_results": {"notes": ["Through its 5 P, Ba1 shares edges with 1 Ba and 2 Sn, and corners with 6 Ba (Ba–P–Ba 122 to 146°) and 1 Sn. Through its 6 P, Ba2 shares faces with 2 Ba and 1 Sn, edges with 1 Ba and 1 Sn, and corners with 4 Ba (Ba–P–Ba 122 to 146°) and 1 Sn. Through its 4 P, Sn shares a face with 1 Ba, edges with 3 Ba, and corners with 2 Ba. That count leaves out Rb.", "The formation energy is relative to bcc Rb, bcc Ba, grey Sn and black P (measured enthalpies usually start from red P or else from white P, which lies higher).", "The relaxed crystal is itself among the listed phases, one built by analogy with a form of K₄Ba₂SnP₄.", "No moments survive from a start with parallel spins.", "The band gap is direct, at Γ.", "At its size, the gap in r²SCAN+rVV10 is typically 20 to 40% too narrow, by our tests, and can be under half the real one."], "on_the_method": {"known_error": "On compounds with a large volume per atom in our tests, it missed measured formation enthalpies by 0.06 eV per atom and volumes by 1.7% on average. Its competing phases and elements may have used any of our builds. Put on one zero, their energies agreed within 0.13 meV per atom in nine of ten, but about one magnetic run in fifty ended in another state."}}, "run_times": {"relaxation_and_ground_state": ["The learned potential PET-MAD, first guess at the structure, which DFT may not use (22 atoms): 11 s on 4 vCPUs (Intel Xeon).", "r²SCAN+rVV10 single point, 2 runs (22 atoms): 13 s (12 k-points, spin-polarised) and 47 s (48 k-points) on 16 vCPUs (Intel Xeon).", "r²SCAN+rVV10 single point (22 atoms, 16 k-points): 31 s on 4 vCPUs (Intel Xeon).", "r²SCAN+rVV10 relaxation (22 atoms, 24 k-points, 5 steps): 13 s on 16 vCPUs (AMD EPYC).", "r²SCAN+rVV10 single point with band energies, 2 runs (22 atoms, 36 k-points): 25 s (bands at 5 k-points) and 30 s (bands at 71 k-points) on 16 vCPUs.", "r²SCAN+rVV10+SOC single point with band energies (22 atoms, 16 k-points, bands at 10 k-points): 24 s on 16 vCPUs (AMD EPYC).", "Together these used 43 vCPU-minutes."]}}